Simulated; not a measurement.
{"formula": "MgAgSb", "space_group": "P4/nmm", "property": "Seebeck coefficient against doping and temperature", "of": {"carriers": "holes"}, "method": {"name": "Boltzmann equation at a constant relaxation time, on HSE06's bands with spin–orbit coupling, as our own script fitted them to its levels and r²SCAN's", "program": "The DFT code and BoltzTraP2 26.3.1", "known_error": "In our tests on five undoped semimetals at 300 K, it had the wrong sign in two, and missed the measured coefficients by 8 to 79 μV/K, while it gave another, Fe₂VAl, a false gap of about 1 eV. In later tests with the DFT code on ScAs and WSi₂, whose bands overlap by over 1 eV, it had the right signs, and missed their small coefficients by up to 7 μV/K. Our only test on a doped crystal whose bands overlap by over 0.1 eV in r²SCAN was Cu₃SbSe₄, which is really a semiconductor, and there it missed measured coefficients by up to 370 μV/K."}, "notes": ["BoltzTraP2 interpolated the bands from 725 k-points that symmetry leaves distinct, and misses further points near the edges by about 3 meV.", "Each mass is that of one parabolic band with as many holes and the same conductivity or Seebeck coefficient. Those are of the holes alone, and count the undoped crystal's own among them.", "The values without an axis are for grains of all orientations side by side.", "While one sign of carrier conducts, the coefficient depends on how the relaxation time changes with energy, and not on its length. The second set of values has scattering in proportion to the density of states, which in doped crystals missed measurements by more, nearly always falling short, and sometimes had the wrong sign. Among undoped semimetals it had the measured sign in CoSi, NbP, NbAs, TaAs and ScAs, but on r²SCAN's bands not in Fe₂VAl.", "Doping only moves the Fermi level in the static crystal's bands, which is crude at 10²¹ per cm³. Phonon drag and polarons are left out, and whether the crystal can be so doped or so heated isn't calculated.", "The remaining notes are on the crystal's structure and ground state.", "A real form can lie above another if it is made at high pressure or temperature. DFT can also misrank two forms, as r²SCAN puts rutile above anatase, and hcp Co above bcc."], "caution": "Some of these results are doubtful; see the notes after them.", "values": {"net_doping_per_cm3": [1e+18, 1e+19, 1e+20, 1e+21], "seebeck_coefficient_microvolt_per_K": {"300 K": [7, 7, 8, 7], "600 K": [12, 12, 13, 18], "900 K": [15, 16, 17, 28]}, "seebeck_coefficient_with_scattering_by_density_of_states_microvolt_per_K": {"300 K": [3, 3, 3, -6], "600 K": [3, 3, 3, -11], "900 K": [-3, -3, -2, -13]}, "seebeck_coefficient_by_axis_microvolt_per_K": {"a": {"300 K": [10, 10, 11, 9], "600 K": [19, 19, 20, 21], "900 K": [25, 25, 26, 32]}, "c": {"300 K": [-2, -2, -2, 0], "600 K": [-5, -5, -4, 7], "900 K": [-8, -8, -6, 15]}}, "conductivity_over_relaxation_time_1e18_per_ohm_m_s": {"300 K": [97, 97, 99, 120], "600 K": [98, 98, 100, 120], "900 K": [100, 100, 100, 120]}, "conductivity_over_relaxation_time_by_axis_1e18_per_ohm_m_s": {"a": {"300 K": [100, 100, 110, 140], "600 K": [110, 110, 110, 140], "900 K": [110, 110, 110, 140]}, "c": {"300 K": [83, 83, 82, 79], "600 K": [83, 83, 83, 82], "900 K": [85, 85, 84, 85]}}, "undoped_seebeck_coefficient_microvolt_per_K": {"300 K": 7, "600 K": 12, "900 K": 15}, "undoped_seebeck_coefficient_with_scattering_by_density_of_states_microvolt_per_K": {"300 K": 3, "600 K": 3, "900 K": -3}, "undoped_seebeck_coefficient_by_axis_microvolt_per_K": {"a": {"300 K": 10, "600 K": 19, "900 K": 25}, "c": {"300 K": -2, "600 K": -5, "900 K": -8}}, "undoped_conductivity_over_relaxation_time_1e18_per_ohm_m_s": {"300 K": 97, "600 K": 98, "900 K": 100}, "undoped_conductivity_over_relaxation_time_by_axis_1e18_per_ohm_m_s": {"a": {"300 K": 100, "600 K": 110, "900 K": 110}, "c": {"300 K": 83, "600 K": 83, "900 K": 85}}, "undoped_carriers_of_each_sign_per_cm3": {"300 K": 4.8e+20, "600 K": 4.9e+20, "900 K": 5.2e+20}, "fermi_level_below_the_valence_band_top_eV": {"300 K": [0.29, 0.29, 0.31, 0.5], "600 K": [0.28, 0.29, 0.31, 0.5], "900 K": [0.28, 0.28, 0.3, 0.48]}, "conductivity_mass_in_electron_masses": {"300 K": [0.25, 0.25, 0.25, 0.31], "600 K": [0.25, 0.25, 0.26, 0.32], "900 K": [0.27, 0.27, 0.27, 0.34]}, "seebeck_mass_in_electron_masses": {"300 K": [0.62, 0.62, 0.63, 0.56], "600 K": [0.62, 0.62, 0.62, 0.65], "900 K": [0.64, 0.64, 0.64, 0.71]}, "highest_power_factor_over_relaxation_time_1e10_W_per_m_K2_s": {"300 K": 0.79, "600 K": 3.8, "900 K": 9.8}, "doping_at_that_power_factor_per_cm3": {"300 K": 8e+20, "600 K": 1e+21, "900 K": 1e+21}, "seebeck_coefficient_at_that_power_factor_microvolt_per_K": {"300 K": 8, "600 K": 18, "900 K": 28}, "overlap_of_these_bands_eV": 0.76}, "structure": {"origin_choice": 2, "cell": {"a": 4.395, "c": 6.895}, "sites": [["Mg", "2c", 0.25, 0.25, 0.3042], ["Ag", "2a", 0.75, 0.25, 0], ["Sb", "2c", 0.25, 0.25, 0.7214]], "relaxed_in": "r²SCAN", "starting_structure": "a calculated one from the Materials Project"}, "ground_state": {"method": "r²SCAN", "program": "dft", "energy_above_hull_meV_per_atom": 46, "magnetic_order": "none"}, "notes_on_the_results": {"notes": ["The bands are r²SCAN's, corrected by a fit to HSE06's own levels at 51 k-points. Near the edges the fit misses a point that is left out of it by about 7 meV, on average.", "The bands have an overlap of 0.76 eV, against an overlap of 0.66 eV in r²SCAN with spin–orbit coupling. A narrow gap or an overlap can change much with the method, and these results with it. HSE06 was made self-consistent on a thin k-mesh, which can widen a narrow gap by about 0.05 eV.", "Within 0.3 eV of their top, the valence bands have maxima at a point near k = (0, 0, 0.1) (2 valleys), at a point near k = (0.11, 0, 0) (4 valleys, 0.01 eV lower) and at Γ (one valley, 0.20 eV lower). Here k is in the reciprocal axes of the conventional cell. Valleys with a barrier of under 15 meV between them count as one.", "If the real crystal has a gap, even HSE06 may leave it too narrow or closed, since the structure was relaxed without one, which can move the bonds that set it.", "The undoped crystal's own electrons and holes change the coefficient by 10 μV/K or more up to 10²¹ per cm³ at 300 K, up to 10²¹ at 600 K and up to 10²¹ at 900 K, and the second set's often at heavier doping and lower temperature too. Those values hang on the overlap, and on giving electrons and holes the same relaxation time.", "The undoped values hang on the overlap, and the coefficient above all on the assumption that electrons and holes have the same relaxation time. At 900 K the two sets disagree even in its sign, so the bands alone don't settle it.", "The highest power factor is sought among the dopings of 10¹⁷ to 10²¹ per cm³ that give the coefficient the carriers' own sign, and leave the Fermi level within 0.5 eV of the overlap. At 600 and 900 K it is still rising at one of those limits. At 300, 600 and 900 K its coefficient is under 100 μV/K in size, so the carriers' own conduction of heat would leave a poor thermoelectric.", "The remaining notes are on the crystal's structure and ground state.", "Another structure of this formula, one from the Materials Project in space group F-43m, lies 26 meV per atom below the crystal.", "Another structure of this formula, a measured one (COD 1543081) in space group I-4c2, lies 23 meV per atom below the crystal."]}, "run_times": {"this_property": ["r²SCAN+SOC single point with band energies, 10 runs (6 atoms, 384 k-points): from 9 s (bands at 10 k-points) to 23 s (bands at 127 k-points) on 16 vCPUs (AMD EPYC), summing to 2.7 min.", "Gaussian-process model of a hybrid's correction to the bands, 3 runs: 1 to 2 s each on 4 vCPUs (AMD EPYC), summing to 4 s.", "HSE06+SOC single point with band energies, 2 runs (6 atoms, 32 k-points, light settings): 49 s (bands at 18 k-points) and 53 s (bands at 23 k-points) on 16 vCPUs (AMD EPYC).", "BoltzTraP2, band interpolation and Boltzmann transport (6 atoms, 8 bands, 725 irreducible k-points): 24 s on 4 vCPUs (AMD EPYC).", "BoltzTraP2, band interpolation and search for valleys (6 atoms, 8 bands, 725 irreducible k-points): 21 s on 4 vCPUs (AMD EPYC).", "Together these used 73 vCPU-minutes."]}}